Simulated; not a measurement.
{"title": "Dissociative adsorption, on bare amorphous InGaZnO₄: HfCl₄ dissociates at its bond to Cl", "sort": "dissociative adsorption", "process": "Steps of this sort occur in chemical vapour and atomic layer deposition. These molecules and this surface are one of many combinations that were calculated for comparison, and need not be a working process.", "equation": "HfCl₄ → HfCl₃* + Cl*", "notation": "A star marks what is bound to the surface.", "surface": "bare amorphous InGaZnO₄", "molecules": ["HfCl₄, hafnium tetrachloride"], "series": [{"series": "on several surfaces: HfCl₄ dissociates at its bond to Cl", "what_changes": "the surface", "here": "bare amorphous InGaZnO₄"}, {"series": "on bare amorphous InGaZnO₄: MCl₄ dissociates at its bond to Cl", "what_changes": "the central atom M", "here": "Hf"}, {"series": "on bare amorphous InGaZnO₄: HfL₄ dissociates at its bond to L", "what_changes": "the ligand L", "here": "Cl"}, {"series": "on bare amorphous InGaZnO₄: HfCl₄ loses one Cl after another, the first as it arrives from the gas", "what_changes": "the number of ligands already lost", "here": 0}], "method": {"slab": "The slab was cut from a glass that the learned potential PET-MAD-S 1.6 quenched from the melt, and that r²SCAN+rVV10 relaxed to zero stress. Its lower part is held, and carries three split water molecules. That potential placed the water, and annealed the slab, and r²SCAN+rVV10 then chose among several forms. This is one patch of 1.2 nm² of one glass, whose sites differ from each other and from other patches'. For this record DFT relaxed all but the 49 held atoms of the slab's 93 (Ga₁₂In₁₂Zn₁₂H₆O₅₁), in a periodic cell of 10.83 by 10.76 Å at 88° (1.16 nm²) that is 30 Å high. Any DFT that went into making the slab beforehand, as for its lattice constants, was done in our DFT code, another plane-wave PAW code.", "dft": "Plane-wave PAW DFT in VASP 6.6.1, with a cutoff of 500 eV, the Γ point alone, Gaussian smearing of 0.01 eV and a dipole correction. Each gas is one molecule in a box, at the same cutoff. The PAW datasets are VASP's Cl_h, Ga_d, H_GW, Hf_sv_GW, In_d, O_GW_new and Zn_GW, whose projectors are applied in real space on slabs. Structures were converged on r²SCAN+rVV10's own forces, to 0.03 eV/Å unless a doubt says otherwise, by our optimiser, in which a learned potential only chooses the next point. Each energy is then a single point from a fresh start, with its total moment held at a whole number. Where a closed shell on a slab had orbitals that polarise easily, or a narrow gap, a start with opposed moments was tried too, and a triplet if that won, if the gap was narrow or, in r²SCAN+rVV10, if one atom had filled and empty levels close together. A molecule with a small gap was tried at other total moments. Other methods began from r²SCAN+rVV10's moments, and on a slab kept an open shell's total. The lowest state is given, and that search can miss a lower one. The values in HSE06-D3(BJ), rev-vdW-DF2 and RPBE are such single points on r²SCAN+rVV10's structures, and not those methods' own minima or saddles. RPBE has no dispersion term, so can put a state that dispersion binds, as it does a large adsorbed molecule, far too high. Short launches in RPBE start each run, seed its spins, and print the charges of r²SCAN+rVV10's orbitals, which they then hold still. Their energies and forces, of which VASP can warn, aren't used.", "search": "Paths were searched with the potential PET-MAD (PET-MAD-S 1.6, learned from r²SCAN without spin), with D3(BJ) added. From 16 choices of reacting atoms it relaxed 198 poses with the bonds half made, tried to climb from 33 of them to saddles, and drove the bonds from 20 other starts, and found 24 paths, repeats included. The choices were of these sorts: with the molecule's Hf brought to an O atom bonded to two Ga, and its Cl to a Zn atom bonded to three O; with the molecule's Hf brought to an O atom bonded to one Ga and one In, and its Cl to an In atom bonded to four O, across the bond between those; with the molecule's Hf brought to an O atom bonded to one Ga and one In, and its Cl to a Ga atom bonded to four O; with the molecule's Hf brought to an O atom bonded to two Ga, and its Cl to a Ga atom bonded to four O, across the bond between those; with the molecule's Hf brought to an O atom bonded to two Ga and one Zn, and its Cl to a Zn atom bonded to three O, across the bond between those; with the molecule's Hf brought to an O atom bonded to three Zn, and its Cl to a Zn atom bonded to three O, across the bond between those; with the molecule's Hf brought to an O atom bonded to one Ga and one In, and its Cl to a Ga atom bonded to four O, across the bond between those; with the molecule's Hf brought to an O atom bonded to one Ga, one In and one Zn, and its Cl to a Zn atom bonded to three O, across the bond between those. A second learned potential made 166 further searches for saddles and relaxed 200 poses of the adsorbed gas. 2 of the lowest paths were then tried in DFT. The record gives one that runs downhill from the gas if there is one, and otherwise the lowest, preferring those without side reactions. Each saddle has a negative curvature in DFT, and was followed down on both sides. A lower path, or another reaction altogether, may exist. Any barrier between the gas and the path's start wasn't searched for in DFT.", "zero_point_terms": "They are harmonic, from the vibrations of 13 atoms at and around the reacting bonds, with all the others held. Each is for r²SCAN+rVV10's own states, and needn't suit a method whose value is between others. DFT's are from central differences of 0.03 Å, which soften the turning of an X–H, so that a free H₂'s or HF's reads up to about 200i cm⁻¹. "}, "known_errors": ["This sort of step missed our check against measurements. Against 2 measured activation energies of water's and methanol's sticking on Si(001), with zero-point terms added, r²SCAN+rVV10 was off by 0.45 eV on average (123% of their mean size), and too low in each. On the same structures the error was 0.27 eV (74%) in HSE06-D3(BJ), 0.33 eV (92%) in rev-vdW-DF2, 0.15 eV (40%) in RPBE. An apparent activation energy of sticking is only a rough measure of the saddle's energy from the gas. No precursor was checked. These checks, and any counts of repeated searches, are from calculations in our DFT code, another code. On our DFT code's structures for 81 cases, VASP's barriers and energies differed from that code's by a mean 0.016 eV in r²SCAN+rVV10 (1.4% of their mean size), by 0.009 eV or less in HSE06-D3(BJ) and RPBE (under 1%), and by 0.031 eV in rev-vdW-DF2 (3%). In the 38 quickest of 64 cases that were repeated whole, r²SCAN+rVV10's values differed by a median 0.013 eV (1%). But three of those searches ended with another path or site, and had values up to fourfold, or 1.5 eV, apart.", "In 97 random steps of this kind, searched with one potential, a second search with twice the tries found a path more than 0.1 eV lower, or one with no barrier, in 16, where barriers averaged 0.9 eV. Three slower ones hadn't ended, and neither search can find a mechanism that wasn't among its routes.", "In our DFT code, a finer k-mesh moved barriers and reaction energies by under 0.01 eV on average (under 1%), and by 0.17 eV at most.", "Energies are electronic ones, extrapolated to no smearing, with no zero-point, thermal or entropy terms and no spin–orbit coupling. They hold for this slab and coverage, and the slab's size wasn't varied for this case."], "reacting_bonds": {"site_and_mechanism": "with the molecule's Hf brought to an O atom bonded to one Ga and one In, and its Cl to a Ga atom bonded to four O", "bonds_to_form": ["Hf94–O82", "Cl95–Ga81"], "bonds_to_break": ["Hf94–Cl95"]}, "outcome": "One saddle was found on the path.", "values": [{"quantity": "barrier", "definition": "The energy of the saddle less that of the path's start.", "eV": {"r²SCAN+rVV10": 0.52, "HSE06-D3(BJ)": 0.54, "rev-vdW-DF2": 0.47, "RPBE": 0.46}, "agreement": "The slab's 3 methods with dispersion span 0.07 eV, or 13% of r²SCAN+rVV10's value.", "zero_point_term_to_add_eV": {"r²SCAN+rVV10": 0.0}}, {"quantity": "saddle's energy from the gas", "definition": "The energy of the saddle less that of the reactants apart. It's negative where the saddle lies below the gas's level.", "eV": {"r²SCAN+rVV10": -3.35, "HSE06-D3(BJ)": -3.34, "rev-vdW-DF2": -2.79, "RPBE": -1.1}, "agreement": "The slab's 3 methods with dispersion agree on the sign, and span 0.56 eV, or 17% of r²SCAN+rVV10's value. RPBE, without dispersion, has the same sign as r²SCAN+rVV10.", "zero_point_term_to_add_eV": {"r²SCAN+rVV10": 0.04}}, {"quantity": "reverse barrier", "definition": "The energy of the saddle less that of the path's end.", "eV": {"r²SCAN+rVV10": 0.15, "HSE06-D3(BJ)": 0.14, "rev-vdW-DF2": 0.13, "RPBE": 0.02}, "agreement": "The slab's 3 methods with dispersion span 0.02 eV, or 13% of r²SCAN+rVV10's value.", "zero_point_term_to_add_eV": {"r²SCAN+rVV10": 0.0}}, {"quantity": "adsorption energy", "definition": "The energy of the path's start less that of the reactants apart. It's negative where the gas binds, before it reacts. Places near the reacting sites were searched, and DFT also began from the lowest pose of a separate search over the whole face.", "eV": {"r²SCAN+rVV10": -3.87, "HSE06-D3(BJ)": -3.88, "rev-vdW-DF2": -3.27, "RPBE": -1.56}, "agreement": "The slab's 3 methods with dispersion agree on the sign, and span 0.61 eV, or 16% of r²SCAN+rVV10's value. RPBE, without dispersion, has the same sign as r²SCAN+rVV10.", "zero_point_term_to_add_eV": {"r²SCAN+rVV10": 0.04}}, {"quantity": "reaction energy", "definition": "The energy of the path's end less that of the reactants apart. It's negative where the step releases energy. The product is the minimum in which this path ends, and may not be the lowest.", "eV": {"r²SCAN+rVV10": -3.51, "HSE06-D3(BJ)": -3.48, "rev-vdW-DF2": -2.93, "RPBE": -1.12}, "agreement": "The slab's 3 methods with dispersion agree on the sign, and span 0.58 eV, or 17% of r²SCAN+rVV10's value. RPBE, without dispersion, has the same sign as r²SCAN+rVV10.", "zero_point_term_to_add_eV": {"r²SCAN+rVV10": 0.04}}, {"quantity": "reaction energy to the lowest product found", "definition": "The same equation's energy, to the lowest product of a separate search over sites and conformers, which a learned potential proposed and DFT relaxed. No path to that product was calculated. This case's series take this value. Its route or site, before it relaxed: with the molecule's Hf brought to an O atom bonded to one Ga and one In, and its Cl to an In atom bonded to four O, across the bond between those. In it In63 is bonded to O76, O82, Cl96 and Cl95; O82 is bonded to Ga84, Hf94 and In63; Hf94 is bonded to O82, O68, O74, Cl98, Cl97 and Cl95; Cl96 is bonded to In63.", "eV": {"r²SCAN+rVV10": -4.15, "HSE06-D3(BJ)": -4.32, "rev-vdW-DF2": -3.59, "RPBE": -2.23}, "agreement": "The slab's 3 methods with dispersion agree on the sign, and span 0.73 eV, or 18% of r²SCAN+rVV10's value. RPBE, without dispersion, has the same sign as r²SCAN+rVV10."}], "rate_constants": {"about": "log₁₀ of rates in s⁻¹ over one saddle at one site, by harmonic transition-state theory. Each takes its method's energies, and r²SCAN+rVV10's quantum vibrations of the atoms that the zero-point terms cover, with those under 50 cm⁻¹ raised to that. The spread is that of the methods with dispersion. It isn't the whole error, since tunnelling, other paths, anharmonic motion and the other atoms' entropy are left out. None is given where a barrier is too low for the theory, or from a molecule that the method binds by under 3kT. They haven't been checked against measurements, and aren't rates of growth or etching.", "tables": [{"of": "From the path's start over the saddle. The molecule can desorb instead, so this doesn't rank gases by how readily they react.", "rates": [{"celsius": 100, "log10_per_second": {"r²SCAN+rVV10": 5.2, "HSE06-D3(BJ)": 5.0, "rev-vdW-DF2": 5.8, "RPBE": 6.0}, "spread_in_decades": 0.8}, {"celsius": 200, "log10_per_second": {"r²SCAN+rVV10": 6.7, "HSE06-D3(BJ)": 6.5, "rev-vdW-DF2": 7.2, "RPBE": 7.3}, "spread_in_decades": 0.7}, {"celsius": 300, "log10_per_second": {"r²SCAN+rVV10": 7.6, "HSE06-D3(BJ)": 7.5, "rev-vdW-DF2": 8.0, "RPBE": 8.2}, "spread_in_decades": 0.5}, {"celsius": 400, "log10_per_second": {"r²SCAN+rVV10": 8.3, "HSE06-D3(BJ)": 8.2, "rev-vdW-DF2": 8.7, "RPBE": 8.8}, "spread_in_decades": 0.5}]}, {"of": "Backwards from the path's end over the saddle.", "rates": [{"celsius": 100, "log10_per_second": {"r²SCAN+rVV10": 10.3, "HSE06-D3(BJ)": 10.5, "rev-vdW-DF2": 10.6, "RPBE": null}, "spread_in_decades": 0.3}, {"celsius": 200, "log10_per_second": {"r²SCAN+rVV10": 10.8, "HSE06-D3(BJ)": 10.9, "rev-vdW-DF2": 11.0, "RPBE": null}, "spread_in_decades": 0.2}, {"celsius": 300, "log10_per_second": {"r²SCAN+rVV10": 11.1, "HSE06-D3(BJ)": 11.2, "rev-vdW-DF2": 11.2, "RPBE": null}, "spread_in_decades": 0.1}, {"celsius": 400, "log10_per_second": {"r²SCAN+rVV10": 11.3, "HSE06-D3(BJ)": 11.4, "rev-vdW-DF2": 11.4, "RPBE": null}, "spread_in_decades": 0.1}]}]}, "notes": ["In the potential, 3 of the 24 paths that were found reached the product with no saddle.", "HSE06-D3(BJ)'s exact exchange is on VASP's coarser grid (PRECFOCK = Fast). "], "states": {"about": "All of these are r²SCAN+rVV10's, unless a key names another method. An atom's number is its place in the cell, and a bonded neighbour is any atom within about 1.3 times the sum of the covalent radii, which at a saddle can be a mere contact. Energies count from the surface before the step, with any arriving gas far away. An imaginary wavenumber is from DFT's curvature along a direction that the optimiser's model gave, so its size is roughly a lower limit. A slab's gap and edges are those of the whole thin slab at its k-points, surface states and underside included, so they aren't the material's own. Where a molecule has no bound empty level, its LUMO is a state of its box. The dipole is the whole cell's, and is positive where its positive end is on top. Bader's charges are from VASP's smooth valence density, in basins that critic2 found, and in tests lay up to 0.23 e from those of our DFT code (about 6% of Si's, and 10% of H's). ", "in_order": [{"state": "the surface before the step", "is": "a minimum", "bonded_neighbours_Å": {"Ga81": "O66 1.82, O67 1.87, O79 1.90, O69 1.90", "O82": "Ga84 1.78, In63 2.01"}, "bader_charges_e": {"Ga81": 1.88, "O82": -1.15}, "gap_eV": {"r²SCAN+rVV10": 1.92, "HSE06-D3(BJ)": 2.99}, "band_edges_from_the_vacuum_eV": {"r²SCAN+rVV10": {"highest_filled": -7.24, "lowest_empty": -5.32}, "HSE06-D3(BJ)": {"highest_filled": -8.03, "lowest_empty": -5.04}}, "dipole_e_Å": -1.21}, {"state": "the arriving gas", "is": "a molecule of HfCl₄", "lengths_Å": {"Hf94–Cl95": 2.3}, "bonded_neighbours_Å": {"Hf94": "Cl98 2.30, Cl97 2.30, Cl96 2.30, Cl95 2.30", "Cl95": "Hf94 2.30"}, "bader_charges_e": {"Hf94": 2.32, "Cl95": -0.58}, "homo_lumo_gap_eV": {"r²SCAN+rVV10": 5.87, "HSE06-D3(BJ)": 6.8}}, {"state": "the path's start", "is": "a minimum", "energy_eV": -3.87, "lengths_Å": {"Hf94–O82": 2.01, "Cl95–Ga81": 4.05, "Hf94–Cl95": 2.44}, "bonded_neighbours_Å": {"Ga81": "O66 1.81, O67 1.88, O79 1.90, O69 1.91", "O82": "Ga84 1.86, Hf94 2.01, In63 2.16", "Hf94": "O82 2.01, O74 2.21, Cl98 2.33, Cl95 2.44, Cl96 2.54, Cl97 2.58", "Cl95": "Hf94 2.44, Ga70 2.56"}, "bader_charges_e": {"Ga81": 1.87, "O82": -1.26, "Hf94": 2.5, "Cl95": -0.62, "sum over the atoms from the gas": 0.02}, "gap_eV": {"r²SCAN+rVV10": 2.0, "HSE06-D3(BJ)": 3.14}, "dipole_e_Å": -1.45, "other_bonds_since_the_reactants": "Zn62–Cl96, In63–Cl97, Ga70–Cl95 and O74–Hf94 formed"}, {"state": "the saddle", "is": "a saddle", "energy_eV": -3.35, "lengths_Å": {"Hf94–O82": 1.99, "Cl95–Ga81": 2.78, "Hf94–Cl95": 3.21}, "angles_deg": {"Cl95–Hf94–O82": 76, "Hf94–Cl95–Ga81": 115}, "bonded_neighbours_Å": {"Ga81": "O66 1.82, O67 1.92, O69 1.94, O79 1.97, Cl95 2.78", "O82": "Ga84 1.86, Hf94 1.99, In63 2.16", "Hf94": "O82 1.99, O74 2.00, Cl98 2.32, Cl97 2.50, Cl96 2.59", "Cl95": "Ga70 2.36, Ga81 2.78"}, "bader_charges_e": {"Ga81": 1.86, "O82": -1.26, "Hf94": 2.49, "Cl95": -0.64, "sum over the atoms from the gas": 0.01}, "gap_eV": {"r²SCAN+rVV10": 1.89, "HSE06-D3(BJ)": 2.92}, "dipole_e_Å": -1.51, "other_bonds_since_the_reactants": "Zn62–Cl96, In63–Cl97, Ga70–Cl95 and O74–Hf94 formed, and In64–O74 parted"}, {"state": "the path's end", "is": "a minimum", "energy_eV": -3.51, "lengths_Å": {"Hf94–O82": 1.98, "Cl95–Ga81": 2.39, "Hf94–Cl95": 4.03}, "bonded_neighbours_Å": {"Ga81": "O66 1.85, O67 1.92, O69 1.95, O79 2.11, Cl95 2.39", "O82": "Ga84 1.87, Hf94 1.98, In63 2.17", "Hf94": "O82 1.98, O74 1.99, O68 2.55, Cl98 2.31, Cl97 2.51, Cl96 2.60", "Cl95": "Ga81 2.39, Ga70 2.43"}, "bader_charges_e": {"Ga81": 1.85, "O82": -1.26, "Hf94": 2.48, "Cl95": -0.59, "sum over the atoms from the gas": 0.05}, "gap_eV": {"r²SCAN+rVV10": 1.65, "HSE06-D3(BJ)": 2.68}, "dipole_e_Å": -1.49, "other_bonds_since_the_reactants": "Zn62–Cl96, In63–Cl97, O68–Hf94, Ga70–Cl95 and O74–Hf94 formed, and In64–O74 parted"}]}, "structures": {"about": "Positions in Å of the reacting groups and the atoms that hold them, with the vacuum along +z. The slab is periodic in its plane, so two bonded atoms may be printed a cell apart. The minima and saddles are r²SCAN+rVV10's.", "the path's start": "Zn62 9.09 0.07 15.73; In63 12.89 2.94 16.19; O66 7.48 7.92 16.95; O67 8.49 7.96 14.51; O68 12.28 1.55 14.79; O69 10.58 6.89 16.49; Ga70 8.28 3.41 15.24; O74 9.54 2.03 15.71; O79 8.99 5.12 15.55; Ga81 8.71 6.93 16.07; O82 11.16 3.79 17.17; Ga84 10.83 5.14 15.94; Hf94 10.02 2.29 17.85; Cl95 7.83 3.37 17.77; Cl96 9.17 -0.10 18.02; Cl97 12.28 1.04 17.84; Cl98 10.13 2.65 20.15", "the saddle": "Zn62 8.96 0.09 15.74; In63 12.82 3.06 16.21; O66 7.36 7.91 16.95; O67 8.35 7.96 14.53; O68 11.75 1.58 15.20; O69 10.43 6.92 16.53; Ga70 8.16 3.60 15.30; O74 9.09 2.10 16.01; O79 9.08 5.26 15.04; Ga81 8.55 6.84 16.07; O82 11.03 3.91 17.08; Ga84 10.78 5.25 15.81; Hf94 10.06 2.31 17.75; Cl95 7.77 4.54 17.43; Cl96 9.67 -0.25 17.90; Cl97 12.38 1.57 18.31; Cl98 9.17 2.66 19.86", "the path's end": "Zn62 8.89 0.02 15.72; In63 12.93 3.13 16.17; O66 7.45 8.09 17.04; O67 8.25 7.85 14.58; O68 11.67 1.58 15.36; O69 10.37 6.89 16.57; Ga70 8.17 3.60 15.24; O74 9.07 2.06 15.95; O79 9.15 5.20 14.98; Ga81 8.47 6.80 16.17; O82 11.07 3.87 17.02; Ga84 10.79 5.27 15.81; Hf94 10.34 2.09 17.48; Cl95 7.46 4.89 17.18; Cl96 9.96 -0.48 17.73; Cl97 12.67 1.54 18.24; Cl98 9.13 2.53 19.40"}, "run_times": ["search for the step's paths with the learned potential PET-MAD and D3(BJ) (98 atoms): 2,778 s on 16 vCPUs (AMD EPYC).", "first guesses at the step's saddles with the learned potential PET-MAD and D3(BJ) (98 atoms): 368 s on 16 vCPUs (AMD EPYC).", "searches for saddles and their ends with a learned potential, and not DFT, 3 runs (98 atoms): 17 to 171 s each on one shared H100.", "turning groups about their bonds, with no energies: 2 s on 4 vCPUs (AMD EPYC).", "relaxations with a learned potential, and not DFT, 2 runs (98 atoms): 11 to 60 s each on one shared H100.", "checks of the proposed structures with the learned potential PET-MAD and D3(BJ), 2 runs (98 atoms): 20 to 183 s each on 8 vCPUs (AMD EPYC, Intel Xeon).", "r²SCAN+rVV10 relaxation in VASP, with the learned potential PET-MAD choosing the steps, 9 runs (93 to 98 atoms): 1,095 to 3,975 s each on 32 vCPUs (AMD EPYC).", "r²SCAN+rVV10 single point in VASP, after a rough start in RPBE, 11 runs (93 to 98 atoms): 700 to 1,958 s each on 32 vCPUs (AMD EPYC, Intel Xeon).", "r²SCAN+rVV10 relaxation of a molecule in VASP, with the learned potential PET-MAD choosing the steps (5 atoms): 147 s on 8 vCPUs (AMD EPYC).", "r²SCAN+rVV10 single point of a molecule in VASP, after a rough start in RPBE (5 atoms): 165 s on 8 vCPUs (AMD EPYC).", "r²SCAN+rVV10 search for saddles and their ends in VASP, with the learned potential PET-MAD choosing the steps, 2 runs (98 atoms): 8,291 to 89,232 s each on 32 vCPUs (AMD EPYC, Intel Xeon).", "search for the lowest product with the learned potential PET-MAD and D3(BJ) (98 atoms): 524 s on 16 vCPUs (AMD EPYC).", "rev-vdW-DF2 single point in VASP, after a rough start in RPBE, 5 runs (93 to 98 atoms): 885 to 1,997 s each on 16 vCPUs (AMD EPYC, Intel Xeon).", "RPBE single point in VASP, after a rough start in RPBE, 5 runs (93 to 98 atoms): 373 to 1,157 s each on 16 vCPUs (AMD EPYC, Intel Xeon).", "HSE06-D3(BJ) single point in VASP, after a rough start in RPBE, 5 runs (93 to 98 atoms): 1,161 to 3,534 s each on 32 vCPUs (AMD EPYC, Intel Xeon).", "rev-vdW-DF2 single point of a molecule in VASP, after a rough start in RPBE (5 atoms): 198 s on 8 vCPUs (AMD EPYC).", "RPBE single point of a molecule in VASP, after a rough start in RPBE (5 atoms): 29 s on 8 vCPUs (Intel Xeon).", "HSE06-D3(BJ) single point of a molecule in VASP, after a rough start in RPBE (5 atoms): 45 s on 8 vCPUs (Intel Xeon).", "r²SCAN+rVV10 force constants by finite differences in VASP, 4 runs (93 to 98 atoms): 9,702 to 14,477 s each on 32 vCPUs (AMD EPYC).", "r²SCAN+rVV10 force constants by finite differences in VASP (5 atoms): 1,186 s on 8 vCPUs (Intel Xeon)."]}